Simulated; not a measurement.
{"formula": "Mg2Ga5", "space_group": "I4/mmm", "property": "surface energy and work function", "of": {"face": "(1 1 0)", "termination": "Mg, with 4 Ga at 0.62 Å beneath it as cut"}, "method": {"name": "r²SCAN on a slab", "program": "dft", "known_error": "In our r²SCAN tests, work functions were 0.2 eV too low on average and up to 0.7 (37 faces of 16 crystals), and five elements' mean surface energies within 21% of measurement; compounds' are untested."}, "notes": ["The surface stress is rough: in our test on one face of a metal, it went from 0.8 to 1.9 N/m with the mesh and the thickness.", "The cut breaks 18.7 Mg–Ga (2.87 Å) and 9.3 Ga–Ga (2.62 Å) bonds per nm², for the two new faces together.", "The slab is bare and stoichiometric. A learned potential (PET-OMat) chose its cut and starting positions, from which r²SCAN relaxed it. A reconstruction may have been missed, and no other thickness was tried."], "structure": {"cell": {"a": 8.568, "c": 7.067}, "sites": [["Mg", "8h", 0.2008, 0.2008, 0], ["Ga", "4e", 0, 0, 0.2055], ["Ga", "16n", 0, 0.2985, 0.3181]], "relaxed_in": "r²SCAN", "starting_structure": "a calculated one from the Materials Project", "slab": {"atoms": 28, "thickness_A": 12.1, "surface_cell": {"a": 7.01, "b": 7.01, "gamma": 119.5}}}, "values": {"surface_energy_J_per_m2": 0.92, "work_function_eV": 4.16, "tensile_surface_stress_averaged_over_directions_N_per_m": 1.5, "outer_atoms_move_out_from_slab_middle_A": {"Mg": 0.03}}, "ground_state": {"method": "r²SCAN", "program": "dft", "energy_above_hull_meV_per_atom": 0, "magnetic_order": "none"}, "run_times": {"this_property": ["The learned potential PET-OMat, first guess at the structure, which DFT may not use (14 atoms): 14 s on 4 vCPUs (AMD EPYC).", "The learned potential PET-OMat, screening and relaxations of candidate slabs, 3 runs (at most 112 atoms): from 84 s (1 face) to 5.5 min (13 faces) on 16 vCPUs, summing to 8.3 min.", "r²SCAN relaxation in a fixed cell, 4 runs (cell with vacuum): from 22 s (28 atoms, 36 k-points, 4 steps) to 52 s (42 atoms, 30 k-points, 5 steps) on 16 vCPUs (AMD EPYC), summing to 2.5 min.", "r²SCAN single point, 7 runs: from 20 s (14 atoms, 768 k-points) to 63 s (42 atoms, 56 k-points, cell with vacuum) on 16 vCPUs (AMD EPYC), summing to 3.8 min.", "Together these used 3.9 vCPU-hours.", "These runs were for 4 cuts of its faces together."]}}